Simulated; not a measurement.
{"film": "Mo3Si", "face": "Mo₃Si(110)", "precursor": "MoBr4", "co_reactants": ["SiH3N(CH3)2"], "about": "A calculated cycle of thermal atomic layer deposition (ALD), in growth on one face of the film itself, so it says nothing of nucleation on another material. Its values are calculated, and use a measurement only where they say so. The precursor and the process may never have been tried, and volatility wasn't calculated. * marks an adsorbed species, (g) a gas and (s) a solid. Formulas show which atoms are joined, and no multiple bonds.", "caveat": "In rev-vdW-DF2's tests of this slab with Cl, CO and an adatom, a finer k-mesh than the energies' moved an energy of adsorption by up to 0.008 eV (0.5%), a wider cell (where the site was the same) by 0.005 eV (0.3%), and more held layers by 0.05 eV (3.1%), where the percentages are of those energies' mean size.", "series": ["Thermal ALD on Mo₃Si(110) with SiH3N(CH3)2, in which the metal's precursor changes", "Thermal ALD on Mo₃Si(110) from MoBr4, in which the co-reactant changes", "Thermal ALD from MoBr4 and SiH3N(CH3)2, in which the film or its face changes"], "conditions": "MoBr4 at 10 Pa for 2 s, then SiH3N(CH3)2 at 100 Pa for 10 s, each followed by 5 s in vacuum.", "method": {"slab": "The slab was cut from the crystal at rev-vdW-DF2's lattice (a = 4.891 Å), and is 6.7 Å thick, with its lowest 44% of atoms held and Si outermost. In rev-vdW-DF2 it had the lowest surface energy of 15 endings of 5 low-index faces that aren't polar, each in its smallest cell, at chemical potentials midway between those of the film's equilibria with its two neighbouring solids.", "dft": "Plane-wave PAW DFT in our DFT code. Each adsorbed fragment and each step was calculated alone on a slab about 11 to 14 Å wide. Learned potentials proposed poses and paths, and rev-vdW-DF2 gave the structures and the adsorbates' harmonic vibrations. r²SCAN+rVV10, optB88-vdW and RPBE are single points on those. optB88-vdW is close kin to rev-vdW-DF2, so their agreement shows little. RPBE has no dispersion, and can leave a molecule unbound on those structures, which acts as a false barrier to its landing, so its kinetics means little for bulky precursors.", "network": "The steps were listed by rule: the loss of each ligand, the scissions of small fragments, chosen transfers of H and of ligands, and the ways to volatile products. A step outside that list may be faster. A metal complex or silane that any of our cycles doses is taken only in the pose in which it lands, even where a step makes it on the face. Some have a form that is lower by 0.2 to about 2 eV, so such a step can be far too slow. A larger ligand breaks down only by the one or two routes that a rough search with the learned potential PET-MAD found easiest, and takes H in one order. That choice matters: for one Ru precursor, adding other cycles' carbon fragments cut the growth 7 to 600 times, and the precursor's own deposition thousands of times.", "rates": "Harmonic transition-state theory, on the adsorbates' own modes less a saddle's lowest, with those under 50 cm⁻¹ raised to that, and ideal gases with their full entropy. There's no tunnelling, and equivalent paths count once. Diffusion and a molecule's landing in its adsorbed state are assumed to have no barrier. An atom joins or leaves a solid, with no barrier, as a bare adatom. On a flat face a lone one usually lies well above the solid, so the last ligand may leave more easily at a real step or island. A metal atom can also do so with one of the face's O, as at a kink, and in a further run with one halogen. Either can give etching, which may or may not be real. Where DFT's layers of a compound film's own elements, or of Al or Zn, gather into islands, atoms also pass straight between those and the solids, which can speed etching as well as growth, though a step's values are a lone adatom's. Other atoms first have to leave theirs.", "simulation": "Our own mean-field rate equations, with 15 sites a nm² and nothing fitted to measurements, ran from the clean face for up to 100 cycles. Residues can go on building up for thousands, so even a growth that isn't marked as still changing may later fall, or stop. By-products never return, one with a metal, Si or B but no C or H leaves no faster than its vapour pressure in that functional allows (where it isn't also a reactant, and the calculated solids and 100 Pa of O2 can make it up; RPBE's is often many powers of ten above the others', and can give false etching), and the face keeps its structure. In a cycle, residues stay on top and block the face, and a solid that their chemical potentials favour is only noted. The precursor was also run by itself, on the steps that all its cycles on this face share, and once more with its metal's carbides, nitrides, oxides and phosphides free to grow and one atomic layer of the film within reach. Any carbon of its own can also become graphite, with no barrier, in a third such run, and in no other. In those three its own O, and its N except on a nitride, are crowded as its other fragments are. No other solid has a surface of its own, so the model can miss the growth of an oxide that ends a real window. The cycles ended sooner only where they repeated exactly, or were very slow to integrate. Any others are marked as still changing if their deposit varied by over 5% plus 0.005 atoms a nm² in the last 30, unless they swing. A swing's mean can depend on the time steps. The metal and each calculated compound of the film's two elements can grow, with no barrier to nucleation or to mixing, though a bare metal atom reaches a compound only through its pure solid, and one atomic layer of the earlier film can react in each cycle, or in the whole of a reactant's run by itself. Many windows rest on that depth. Si or B that nothing takes up stays adsorbed, so its dose limits itself by assumption. Bare foreign adatoms that are under 1e-20 a site name no solid, unless the face also holds islands of them, or bare carbon chains.", "crowding": "A fragment's binding weakens as in DFT's layers of it, or of one with the same two or more atoms other than H, and steeply beyond the densest, which a small cell can make too sharp for a large ligand. Any other, and NH3, is raised by the layer's spreading pressure times its van der Waals footprint, and if it's volatile by at most its binding. Any attraction in DFT's layers is left out, unless single atoms gather into islands. A gas with a calculated vapour pressure counts as volatile above 1e-4 Pa, a sharp switch that can itself start or stop the growth. Only this cycle's own layers lend their curves, so another cycle on this face may crowd the same fragment differently. A molecule that may lie on top of the layer takes almost no room, so one that evaporates slowly can pile up past a layer. A metal complex's saddle is raised as its reactants are, and any other by the mean of its two sides. There are no hydrogen bonds between unlike species, so NH3 and H2O are hindered too much. In 5678 of our rev-vdW-DF2 calculations of a fragment or a saddle in a layer of another, made after this rule was chosen, the mean rise was 0.52 eV, and 0.80 eV by this rule, whose mean error was 0.50 eV (77% of the rises' mean size). 40% of those layers were of O, CO, Cl or F, and 75% on pure metals. A full layer can jam, since a step's products need their whole size in it, which can give a false lack of growth. Growth can be very sensitive to those sizes: making one residue 7% smaller cut one cycle's a hundredfold, and giving fragments that differ only in H their own sizes, in place of one, moved some onsets by over 200 K, in several functionals alike. The model also assumes that H crowds only H, that bare metal atoms crowd only each other, that a co-reactant's own O, N, halogen, Si, B, Al or Zn species crowd only each other (but for O beside a halide or oxide precursor), and that all the rest crowd each other. In DFT's layers those groups do crowd each other. The assumption stands in for a real layer's defects and for reactions on top of it, so the groups' amounts can add up to more than a real face holds. One further run has a single group. Where a layer was calculated in two cells, and its lone fragment binds more strongly in the wider one than in the narrower, that gain is left out, as is any smaller repulsion."}, "checks_against_measurements": ["This model missed our pass mark against published processes (70% of each outcome right, and temperatures within 50 K, better than guessing their median and 75% in order). So did an earlier version, whose cases guided its changes. It ran at its own doses, on flat faces, and is fitted to no case, but wasn't built blind to any. Growth counted, self-limited or not, at any temperature that the paper tried, unless one foreign solid stayed favoured. The figures are rev-vdW-DF2's. Its new cases are too few for a pass. Of 6 processes that grew the metal, it grew it in 3, but all of those are just old cases with one more dose. In 6 that grew an oxide or a nitride, it grew no metal, but nothing else either. For 7 precursors, its temperatures of decomposition were a mean 219 K from the published ones (42% of the absolute temperature; +162 K with its sign), or 120 K (23%; +40 K) if their carbon can become graphite, against 85 K for guessing their median. Many of the published ones are only upper bounds, and one is disputed. On the old cases, which are no test of the changes, it grew the metal in 19 of the 24 that did (RPBE in 4, and rev-vdW-DF2 in 2 if every adsorbate crowds every other), and wrongly in 3 of the 11 that didn't. It was off by 78 K (16%; +58 K) in 18 lowest reported temperatures of growth, against 47 K for guessing, and by 267 K (50%; +255 K) in 8 of decomposition, or 126 K (24%; +37 K) with graphite, against 86 K. Temperatures outside 50 to 650 °C count as those ends, and without graphite 9 of the 15 precursors didn't decompose below 650 °C. Most of the processes that grew the metal burn the ligands of Ru, Rh or Ir, and none confirms the model's growth from a chloride, or of a silicide or an aluminide.", "Against the tabulated enthalpies of 26 whole reactions of 12 precursors (halides, carbonyls and RuO₄), for each molecule of precursor, the mean absolute error was 1.57 eV (47% of the mean size) in rev-vdW-DF2, 1.59 (47%) in r²SCAN+rVV10, 1.94 (57%) in optB88-vdW and 1.76 (52%) in RPBE. Every one was too far uphill in every method, so the methods' spread doesn't show this error. VASP repeated three of them in all but RPBE, and was a further 0.05 to 0.36 eV uphill (2% to 13% of the error). In rev-vdW-DF2, 93 differences between them of over 0.3 eV (5.1 on average) were 15% off, and 95% had the right sign. So rev-vdW-DF2 missed our pass mark (0.5 eV and 15%). For 3 that burn two precursors' ligands, the mean absolute error was 5.53 eV (8.9% of the mean size) in rev-vdW-DF2, 4.46 (7.1%) in r²SCAN+rVV10, 5.67 (9.1%) in optB88-vdW and 4.88 (7.8%) in RPBE. So rev-vdW-DF2 missed our pass mark (the same).", "Against 15 barriers of small molecules on Ru, Rh, Ir and NiAl, derived from measurements (three are those of functionals that match molecular beams, one of them RPBE), the mean absolute error was 0.41 eV (46% of the mean size) in rev-vdW-DF2, 0.50 (55%) in r²SCAN+rVV10, 0.35 (39%) in optB88-vdW and 0.16 (18%) in RPBE. On average rev-vdW-DF2 put the 7 from the gas 0.56 eV (77%) too low, the 5 splittings on the surface 0.29 eV (31%) too low and the 3 recombinations 0.28 eV (22%) too high. In rev-vdW-DF2, 29 differences between them of over 0.2 eV (0.87 on average) were 58% off, and 86% had the right sign. So rev-vdW-DF2 missed our pass mark (0.2 eV and 25%, with differences under 50% off and 85% right in sign). RPBE met it. Trends between faces are barely tested. No measured case had a halogen, a precursor or a large ligand, or was on Mo or a silicide.", "Against 9 binding energies of H, O and small molecules on Ru, Rh and Ir, derived from measurements, the mean absolute error was 0.33 eV (29% of the mean size) in rev-vdW-DF2, 0.49 (43%) in r²SCAN+rVV10, 0.33 (29%) in optB88-vdW and 0.29 (25%) in RPBE. In rev-vdW-DF2, all of them were too strong. RPBE's error is mostly that of NH₃ and two alkanes, which it binds too weakly or not at all. In rev-vdW-DF2, 7 differences between them of over 0.2 eV (0.61 on average) were 25% off, and 100% had the right sign. So rev-vdW-DF2 missed our pass mark (0.2 eV and 25%, with differences under 50% off and 85% right in sign). Trends between faces are barely tested. No measured case had a halogen, a precursor or a large ligand, or was on Mo or a compound."], "this_network": {"fragments": 69, "steps": {"with a saddle": 106, "with no saddle on their lowest proposed path": 1, "with an estimated top": 3, "dropped, since a fragment of theirs falls apart by itself": 1, "left out for want of a value": 1}, "layers": 16, "left_out": ["SiBr* + H* → HBr* + Si*"]}, "how_steps_are_given": "Each functional's list is the reaction energy and the barrier (electronic, in eV), and log10 of the rate constant per second at 200, 300 and 400 °C. All are for the bare face, and count from reactants that lie apart, so crowding changes them. A rate is the constant times each reactant's coverage, and a landing's is for one site at its dose's pressure. The bonds and the prefactor are rev-vdW-DF2's, and the prefactor goes with the electronic barrier at 300 °C. The lists of fastest steps rank only scissions, chosen transfers and desorption, and not additions or most other reverse steps, which may be faster.", "cycle": {"simulation": "rev-vdW-DF2's at 225 °C", "outcome": "self-limited growth, off the film's composition, with solid C favoured", "its last cycle's balance for each Mo atom, to two figures, without traces but with side reactions, which an endless supply of gas can make huge": "MoBr4(g) + 3.7 SiH3N(CH3)2(g) → MoSi2(s) + 0.27 SiBr3N(CH3)2(g) + 0.18 SiBr4(g) + 3.4 CH3NCH2(g) + 1.2 SiBr2(g) + 0.054 HCN(g) + 7.3 H2(g)", "route": "One closed route along that cycle's net flows, for one unit of MoSi2. Others run beside it, so its net reaction needn't be the balance.", "net": {"reaction": "MoBr4(g) + 4 SiH3N(CH3)2(g) → MoSi2(s) + 4 CH3NCH2(g) + 2 SiBr2(g) + 8 H2(g)", "electronic energy, and free energy at 200, 300 and 400 °C with each gas at 1 bar, in eV": {"rev-vdW-DF2": [4.51, -1.82, -2.92, -4.04], "r²SCAN+rVV10": [6.04, -0.28, -1.39, -2.51], "optB88-vdW": [5.14, -1.19, -2.3, -3.41], "RPBE": [4.13, -2.2, -3.3, -4.42]}, "agreement": "The functionals agree on the sign at 300 °C, where they differ by up to 1.91 eV, or 77% of its mean size.", "by_other_methods": {"about": "Enthalpy at 298 K, partly from measurement. The gases and the solid's free atoms are in each method, in Gaussians, with rev-vdW-DF2's vibrations. The atoms condense by their elements' measured enthalpies of sublimation (CRC Handbook, 2000), and a compound forms from its elements in rev-vdW-DF2. It has no spin–orbit coupling, whose lowering of a heavy atom would put deposition further downhill. No rate or simulation uses it. Against the tabulated enthalpies of 12 reductions of gaseous halides and oxides by H₂, the mean absolute error was 0.46 eV (20% of the mean size) in ωB97M-V, 0.55 (23%) in ωB97M(2) and 0.35 (15%) in CCSD(T). So ωB97M-V missed our pass mark (0.5 eV and 15%). On the 26 reactions by which the slabs' methods were checked, the mean absolute error was 0.72 eV (21% of the mean size) in ωB97M-V, 0.85 (25%) in ωB97M(2) and 0.32 (9.4%) in CCSD(T). On the 3 that burn ligands, the mean absolute error was 1.68 eV (2.7% of the mean size) in ωB97M-V, 1.68 (2.7%) in ωB97M(2) and 0.32 (2.1%) in CCSD(T) (on the 1 that gave a value). No scored case had Rh or Ir.", "enthalpy_at_25_°C_eV": {"CCSD(T)": 3.29, "ωB97M-V": 3.48, "ωB97M(2)": 3.93}}}, "doses": [{"dose": "MoBr4", "sum": "MoBr4(g) + 13/5 Si* → 1/5 Mo5Si3(s) + 2 SiBr2(g)", "steps": [{"step": "MoBr4(g) → MoBr4*", "rev-vdW-DF2": [-3.6, 0.0, 3.6, 3.6, 3.5], "r²SCAN+rVV10": [-3.33, 0.0, 3.6, 3.6, 3.5], "optB88-vdW": [-3.52, 0.0, 3.6, 3.6, 3.5], "RPBE": [-1.73, 0.0, 3.6, 3.6, 3.5]}, {"step": "MoBr4* → MoBr3* + Br*, with no saddle by assumption", "note": "Many starts of MoBr4* fell apart as they relaxed on the learned potential PET-MAD, so the simulation lets it split and rejoin with no saddle, beside any path that has one. DFT didn't test that.", "reaction_energy_eV": {"rev-vdW-DF2": -0.58, "r²SCAN+rVV10": -0.58, "optB88-vdW": -0.52, "RPBE": -0.5}}, {"step": "MoBr3* → MoBr2* + Br*", "rev-vdW-DF2": [0.01, 0.18, 10.6, 10.9, 11.1], "r²SCAN+rVV10": [0.03, 0.22, 10.1, 10.5, 10.8], "optB88-vdW": [0.02, 0.16, 10.8, 11.1, 11.3], "RPBE": [-0.09, 0.12, 11.2, 11.4, 11.6], "bonds_at_the_saddle": "Mo–Br 4.12 Å", "log10_prefactor": 12.5}, {"step": "MoBr2* → MoBr* + Br*", "rev-vdW-DF2": [0.3, 0.4, 8.6, 9.3, 9.9], "r²SCAN+rVV10": [0.32, 0.45, 8.0, 8.9, 9.4], "optB88-vdW": [0.3, 0.37, 8.8, 9.5, 10.0], "RPBE": [0.06, 0.22, 10.4, 10.9, 11.2], "bonds_at_the_saddle": "Mo–Br 3.88 Å", "log10_prefactor": 12.8}, {"step": "MoBr* → Mo* + Br*", "rev-vdW-DF2": [0.85, 0.85, 3.4, 5.0, 6.1], "r²SCAN+rVV10": [0.94, 0.96, 2.2, 4.0, 5.3], "optB88-vdW": [0.87, 0.87, 3.2, 4.9, 6.0], "RPBE": [1.0, 1.03, 1.5, 3.4, 4.8], "bonds_at_the_saddle": "Mo–Br 4.01 Å", "log10_prefactor": 12.5}, {"step": "Mo* → Mo(s)", "reaction_energy_eV": {"rev-vdW-DF2": -1.19, "r²SCAN+rVV10": -1.27, "optB88-vdW": -1.19, "RPBE": -1.09}}, {"step": "1/2 Mo(s) + Si* → 1/2 MoSi2(s)", "times": "2", "reaction_energy_eV": {"rev-vdW-DF2": -0.33, "r²SCAN+rVV10": -0.4, "optB88-vdW": -0.3, "RPBE": -0.4}}, {"step": "5/7 MoSi2(s) → 1/7 Mo5Si3(s) + Si*", "times": "7/5", "reaction_energy_eV": {"rev-vdW-DF2": 0.2, "r²SCAN+rVV10": 0.25, "optB88-vdW": 0.17, "RPBE": 0.26}}, {"step": "Br* + Si* → SiBr*", "times": "2", "rev-vdW-DF2": [0.27, 0.46, 7.4, 8.3, 8.9], "r²SCAN+rVV10": [0.21, 0.51, 6.9, 7.9, 8.5], "optB88-vdW": [0.2, 0.42, 7.8, 8.6, 9.2], "RPBE": [-0.01, 0.41, 7.9, 8.7, 9.2], "bonds_at_the_saddle": "Si–Br 2.46 Å", "log10_prefactor": 12.3}, {"step": "SiBr* + Br* → SiBr2*", "times": "2", "rev-vdW-DF2": [0.09, 0.34, 9.1, 9.7, 10.2], "r²SCAN+rVV10": [0.12, 0.45, 7.9, 8.8, 9.4], "optB88-vdW": [0.05, 0.31, 9.5, 10.0, 10.4], "RPBE": [0.13, 0.42, 8.2, 9.0, 9.6], "bonds_at_the_saddle": "Br–Si 2.94 Å", "log10_prefactor": 12.7}, {"step": "SiBr2* → SiBr2(g)", "times": "2", "rev-vdW-DF2": [2.52, 2.52, -8.6, -4.1, -1.0], "r²SCAN+rVV10": [2.8, 2.8, -11.6, -6.6, -3.2], "optB88-vdW": [2.47, 2.47, -8.1, -3.7, -0.7], "RPBE": [1.73, 1.73, -0.3, 2.7, 4.8], "log10_prefactor": 18.0}]}, {"dose": "SiH3N(CH3)2", "sum": "1/5 Mo5Si3(s) + 4 SiH3N(CH3)2(g) → MoSi2(s) + 4 CH3NCH2(g) + 8 H2(g) + 13/5 Si*", "steps": [{"step": "SiH3N(CH3)2(g) → SiH3N(CH3)2*", "times": "4", "rev-vdW-DF2": [-2.26, 0.0, 5.0, 4.9, 4.9], "r²SCAN+rVV10": [-2.46, 0.0, 5.0, 4.9, 4.9], "optB88-vdW": [-2.1, 0.0, 5.0, 4.9, 4.9], "RPBE": [-1.1, 0.0, 5.0, 4.9, 4.9]}, {"step": "SiH3N(CH3)2* → SiH2N(CH3)2* + H*", "times": "4", "rev-vdW-DF2": [0.24, 0.24, 10.7, 11.2, 11.5], "r²SCAN+rVV10": [0.29, 0.29, 10.2, 10.8, 11.2], "optB88-vdW": [0.26, 0.26, 10.5, 11.0, 11.4], "RPBE": [0.28, 0.28, 10.3, 10.9, 11.3], "bonds_at_the_saddle": "Si–H 2.33 Å", "log10_prefactor": 13.3}, {"step": "SiH2N(CH3)2* → SiHN(CH3)2* + H*", "times": "4", "rev-vdW-DF2": [0.35, 0.35, 9.4, 10.1, 10.6], "r²SCAN+rVV10": [0.38, 0.38, 9.0, 9.8, 10.3], "optB88-vdW": [0.36, 0.36, 9.2, 10.0, 10.5], "RPBE": [0.46, 0.46, 8.2, 9.1, 9.7], "bonds_at_the_saddle": "Si–H 2.53 Å", "log10_prefactor": 13.1}, {"step": "SiHN(CH3)2* → SiN(CH3)2* + H*", "times": "4", "rev-vdW-DF2": [0.27, 0.28, 10.6, 11.1, 11.5], "r²SCAN+rVV10": [0.28, 0.28, 10.5, 11.0, 11.4], "optB88-vdW": [0.44, 0.44, 8.8, 9.6, 10.2], "RPBE": [0.31, 0.31, 10.1, 10.8, 11.2], "bonds_at_the_saddle": "Si–H 2.46 Å", "log10_prefactor": 13.6}, {"step": "SiN(CH3)2* → N(CH3)2* + Si*", "times": "4", "rev-vdW-DF2": [-0.09, 0.21, 11.5, 11.9, 12.1], "r²SCAN+rVV10": [-0.09, 0.24, 11.2, 11.6, 11.9], "optB88-vdW": [-0.08, 0.2, 11.6, 12.0, 12.2], "RPBE": [-0.01, 0.14, 12.3, 12.5, 12.7], "bonds_at_the_saddle": "N–Si 2.77 Å", "log10_prefactor": 13.8}, {"step": "N(CH3)2* → CH3NCH2* + H*", "times": "4", "rev-vdW-DF2": [0.37, 0.94, 4.1, 5.6, 6.6], "r²SCAN+rVV10": [0.41, 1.01, 3.3, 5.0, 6.1], "optB88-vdW": [0.44, 1.02, 3.2, 4.9, 6.1], "RPBE": [0.55, 1.06, 2.8, 4.6, 5.8], "bonds_at_the_saddle": "C–H 1.56 Å", "log10_prefactor": 13.9}, {"step": "CH3NCH2* → CH3NCH2(g)", "times": "4", "rev-vdW-DF2": [1.68, 1.68, 1.1, 4.0, 6.1], "r²SCAN+rVV10": [1.74, 1.74, 0.4, 3.5, 5.6], "optB88-vdW": [1.66, 1.66, 1.2, 4.1, 6.2], "RPBE": [0.68, 0.68, 11.7, 12.8, 13.1], "log10_prefactor": 18.8}, {"step": "1/7 Mo5Si3(s) + Si* → 5/7 MoSi2(s)", "times": "7/5", "reaction_energy_eV": {"rev-vdW-DF2": -0.2, "r²SCAN+rVV10": -0.25, "optB88-vdW": -0.17, "RPBE": -0.26}}, {"step": "2 H* → H2*", "times": "8", "rev-vdW-DF2": [-0.2, 0.04, 13.0, 13.1, 13.1], "r²SCAN+rVV10": [-0.16, 0.1, 13.0, 13.1, 13.1], "optB88-vdW": [-0.27, 0.0, 13.0, 13.1, 13.1], "RPBE": [-0.3, 0.0, 13.0, 13.1, 13.1], "bonds_at_the_saddle": "H–H 1.39 Å", "log10_prefactor": 13.4}, {"step": "H2* → H2(g)", "times": "8", "rev-vdW-DF2": [0.38, 0.38, 11.6, 12.2, 12.5], "r²SCAN+rVV10": [0.45, 0.45, 10.9, 11.5, 12.0], "optB88-vdW": [0.32, 0.32, 12.2, 12.6, 12.9], "RPBE": [0.16, 0.16, 13.0, 13.1, 13.1], "log10_prefactor": 15.5}]}]}, "competing_reactions": {"fastest_steps_of_each_reactant_and_ligand": {"MoBr4*": [{"step": "MoBr4* → MoBr3* + Br*, with no saddle by assumption", "values": "as above"}, {"step": "MoBr4* → MoBr3* + Br*", "rev-vdW-DF2": [-0.58, 0.17, 11.0, 11.3, 11.6], "r²SCAN+rVV10": [-0.58, 0.17, 11.0, 11.3, 11.5], "optB88-vdW": [-0.52, 0.23, 10.4, 10.8, 11.1], "RPBE": [-0.5, 0.31, 9.5, 10.0, 10.4], "bonds_at_the_saddle": "Mo–Br 2.91 Å", "log10_prefactor": 12.8}, {"step": "MoBr4* + Si* → MoBr3* + SiBr*", "rev-vdW-DF2": [-0.31, 0.48, 7.5, 8.5, 9.1], "r²SCAN+rVV10": [-0.37, 0.53, 7.1, 8.1, 8.8], "optB88-vdW": [-0.32, 0.45, 7.9, 8.8, 9.4], "RPBE": [-0.51, 0.42, 8.2, 9.0, 9.6], "bonds_at_the_saddle": "Mo–Br 3.81 Å, Br–Si 2.80 Å", "log10_prefactor": 12.7}, {"step": "MoBr4* → MoBr4(g)", "rev-vdW-DF2": [3.6, 3.6, -18.9, -12.4, -7.8], "r²SCAN+rVV10": [3.33, 3.33, -16.0, -10.0, -5.8], "optB88-vdW": [3.52, 3.52, -18.0, -11.7, -7.2], "RPBE": [1.73, 1.73, 1.1, 4.1, 6.2], "log10_prefactor": 19.3}], "SiH3N(CH3)2*": [{"step": "SiH3N(CH3)2* → SiH2N(CH3)2* + H*", "values": "as above"}, {"step": "SiH3N(CH3)2* → N(CH3)2* + SiH3*", "rev-vdW-DF2": [0.44, 1.54, -1.8, 1.0, 2.9], "r²SCAN+rVV10": [0.49, 1.66, -3.1, -0.1, 2.0], "optB88-vdW": [0.46, 1.52, -1.7, 1.1, 3.0], "RPBE": [0.46, 1.6, -2.4, 0.4, 2.5], "bonds_at_the_saddle": "N–Si 3.22 Å", "log10_prefactor": 14.5}, {"step": "SiH3N(CH3)2* → SiH3N(CH3)2(g)", "rev-vdW-DF2": [2.26, 2.26, -4.4, -0.3, 2.5], "r²SCAN+rVV10": [2.46, 2.46, -6.5, -2.0, 1.1], "optB88-vdW": [2.1, 2.1, -2.6, 1.1, 3.8], "RPBE": [1.1, 1.1, 7.9, 9.9, 11.2], "log10_prefactor": 19.6}]}, "the_precursor_alone": {"about": "One dose and purge of the precursor on the clean face at 400 °C, in rev-vdW-DF2's simulation.", "gases_given_off_less_taken_up_per_nm2": {"MoBr4(g)": -6.1, "SiBr4(g)": 3.8, "Br2(g)": 1.0, "MoBr3(g)": 0.0093, "Br(g)": 0.0078}, "left_on_each_nm2": {"Br*": 3.0, "MoBr3*": 1.3, "MoBr2*": 0.17}, "doubt": "For its gases to leave at 400 °C, the model's crowding has to weaken their binding: Br2's by at least 1.2 eV. On a real face they may stay, or react in another way.", "one_of_its_routes": "MoBr4(g) → MoBr3* + Br*", "steps": [{"step": "MoBr4(g) → MoBr4*", "values": "as above"}, {"step": "MoBr4* → MoBr3* + Br*, with no saddle by assumption", "values": "as above"}]}, "by_thermodynamics": {"about": "Each reactant's most favourable overall reaction by itself or with the film, whatever its rate, among the calculated solids and this network's gases, by rev-vdW-DF2's free energy at 300 °C.", "MoBr4": {"reaction": "1/5 Mo3Si(s) + MoBr4(g) → 8/5 MoBr2(s) + 1/5 SiBr4(g)", "electronic energy, and free energy at 200, 300 and 400 °C with each gas at 1 bar, in eV": {"rev-vdW-DF2": [-2.24, -1.24, -1.04, -0.85], "r²SCAN+rVV10": [-2.16, -1.15, -0.96, -0.76], "optB88-vdW": [-2.36, -1.35, -1.16, -0.96], "RPBE": [-0.94, 0.06, 0.26, 0.45]}, "agreement": "The functionals disagree on the sign at 300 °C, where they differ by up to 1.42 eV, or 166% of its mean size."}, "SiH3N(CH3)2": {"reaction": "53/16 Mo3Si(s) + SiH3N(CH3)2(g) → 19/16 Mo5Si3(s) + 1/4 Si3N4(s) + 2 Mo2C(s) + 9/2 H2(g)", "electronic energy, and free energy at 200, 300 and 400 °C with each gas at 1 bar, in eV": {"rev-vdW-DF2": [-1.66, -4.09, -4.44, -4.81], "r²SCAN+rVV10": [-1.33, -3.76, -4.12, -4.48], "optB88-vdW": [-1.66, -4.09, -4.44, -4.81], "RPBE": [-0.62, -3.06, -3.41, -3.78]}, "agreement": "The functionals agree on the sign at 300 °C, where they differ by up to 1.03 eV, or 25% of its mean size."}}, "decomposition_in_the_gas": {"method": "Single points in Gaussian bases in our DFT code, on PBE0-D3(BJ) structures, for the single steps that a search with the learned potential OrbMol-v2 found likeliest. Saddles have transition-state theory's rates, and bonds that break without one a ceiling, from rejoining at every collision. The rates are for 10 Pa of the vapour in 100 Pa of N2, and are forward ones alone, so less is lost where the products rejoin. Surfaces, chains and routes of several steps aren't counted, and can be far faster. Against 5 measured rates of silanes' and aluminium alkyls' eliminations at high pressure, the rates were off by a mean factor of 18.1 in ωB97M-V, 19.8 in PBE0-D3(BJ) and 86.0 in r²SCAN-D4. As free-energy barriers, in ωB97M-V, 8 differences between them of over 0.2 eV (0.68 on average) were 29% off, and 100% had the right sign. So ωB97M-V missed our pass mark (tenfold, with differences under 50% off and 85% right in sign). No transition metal's rate was checked, nor the slowing at low pressure. These rates aren't in the simulation.", "MoBr4": {"fastest_at_400_°C": "MoBr4 → MoBr3 + Br", "log10 of a ceiling on the calculated channels' forward rate per second at 200, 300 and 400 °C": {"ωB97M-V": [-12.1, -7.7, -4.7], "PBE0-D3(BJ)": [-14.4, -9.6, -6.3], "r²SCAN-D4": [-16.7, -11.4, -7.8], "ωB97M(2)": [-14.8, -9.8, -6.5], "CCSD(T)": [-13.7, -9.0, -5.8]}}, "SiH3N(CH3)2": {"fastest_at_400_°C": "SiH3N(CH3)2 → SiHN(CH3)2 + H2", "log10 of the calculated channels' forward rate per second at 200, 300 and 400 °C": {"ωB97M-V": [-14.8, -9.8, -6.3], "PBE0-D3(BJ)": [-13.4, -8.7, -5.3], "r²SCAN-D4": [-12.9, -8.3, -4.9], "ωB97M(2)": [-15.8, -10.6, -7.0], "CCSD(T)": [-15.0, -10.0, -6.5]}}}}, "simulated_growth": {"about": "Simulated every 25 °C. Growth is the metal's atoms a nm² in the last cycle, and counts from 0.15. It's unlimited, as in chemical vapour deposition, if it's over 30 or if a dose of the precursor by itself still deposits over a quarter as much after 200 to 1,900 s of it, on the shared steps, which lack any traps or routes that this cycle's add. That deposit may then still be changing, by tenfold or more. What one reactant deposits otherwise is named at about that share, and etching is a net loss of the metal. Such rates assume an endless supply of gas. Self-limited growth needn't be saturated, since the cycle may clear the residues that stop a reactant by itself. A window is where growth is self-limited, the metal's share of the deposit is within 9 at.% of the film's, the precursor doesn't go on depositing with its residues, and no foreign solid is named. One is named only if it's favoured at the end of every dose (in unlimited growth, of the precursor's), among the elements and the incomplete set of compounds, nearly all binary, that were calculated. The face also has to hold over one atom a nm² of each of its foreign elements, even if only in whole ligands, so a solid may be favoured within a window too. Of several, the one that gains most for each of its atoms is named, though another may be more stable. Where the cycles swing, and no solid passes that test in all of them, one that passes it in over half of them is named. All four functionals put every checked deposition from a halide, a carbonyl or RuO4 too far uphill, by about half of its enthalpy's mean size, so a lack of growth, or etching, may be false even where they agree.", "doubt": "Any metal from the precursor by itself grows at this compound face's rates, though it would soon cover the face, so such growth may be false. MoBr3 leaves as fast as its vapour pressure in the model allows at 400 °C in r²SCAN+rVV10. That rate is an upper bound, and the pressure can be several powers of ten off, so any etching, onset or end of growth there is unsure. In rev-vdW-DF2 at 250 to 400 °C a dose converts or removes nearly all of the main solid in the one layer within reach, so with a deeper reach it might go on.", "rev-vdW-DF2": {"outcomes": {"50 to 225 °C": "self-limited growth, off the film's composition, with solid C favoured", "250 to 475 °C": "self-limited growth, off the film's composition, with solid C favoured; a dose converts or removes nearly all of the main solid within reach, so the amounts may depend on that assumed depth", "500 to 625 °C": "unlimited growth, off the film's composition, with solid C favoured; a dose converts or removes nearly all of the main solid within reach, so the amounts may depend on that assumed depth", "650 °C": "unlimited growth, off the film's composition, with solid C favoured"}, "°C": [100, 150, 200, 250, 300, 350, 400], "Mo in a cycle": [4.6, 4.4, 4.7, 11, 15, 19, 19], "Si in a cycle": [9.2, 8.8, 9.5, 23, 29, 38, 38], "Mo from the precursor alone": [0.0095, 0, 0.0078, 0, 0.013, 0.091, 0.5]}, "r²SCAN+rVV10": {"outcomes": {"50 °C": "no growth of Mo3Si, with solid SiC favoured", "75 °C": "no growth of Mo3Si", "100 °C": "self-limited growth, off the film's composition, with solid SiC favoured", "125 °C": "self-limited growth, off the film's composition, with solid C favoured", "150 to 175 °C": "self-limited growth, off the film's composition, with solid SiC favoured", "200 to 325 °C": "self-limited growth, off the film's composition, with solid C favoured", "350 to 650 °C": "self-limited growth, off the film's composition, with solid C favoured; a dose converts or removes nearly all of the main solid within reach, so the amounts may depend on that assumed depth"}, "°C": [100, 150, 200, 250, 300, 350, 400], "Mo in a cycle": [0.58, 3.1, 3.5, 4.5, 5.7, 17, 24], "Si in a cycle": [1.1, 6.1, 7.0, 8.9, 11, 33, 48], "Mo from the precursor alone": [0, 0, 0, 0.0055, 0, 0, -0.011], "at_75_°C_where_the_cycles_give_no_growth": {"left_on_each_nm2": {"Si*": 14, "MoBr3*": 1.4, "MoBr2*": 1.4, "SiBr*": 0.8}, "most_limiting_step": "SiBr2* → SiBr2(g), in the dose and purge of MoBr4. Its barrier on the bare face is 2.80 eV. Made ten times faster both ways, it raises the growth a few cycles later from 0.12 to 0.29, the most of 15 tried that pile up no residue. Over the last 20 of 200 more cycles the mean growth is 0.29 with that haste, and 0.12 without."}}, "optB88-vdW": {"outcomes": {"50 to 200 °C": "self-limited growth, off the film's composition, with solid C favoured", "225 to 550 °C": "self-limited growth, off the film's composition, with solid C favoured; a dose converts or removes nearly all of the main solid within reach, so the amounts may depend on that assumed depth", "575 to 650 °C": "unlimited growth, off the film's composition, with solid C favoured; a dose converts or removes nearly all of the main solid within reach, so the amounts may depend on that assumed depth"}, "°C": [100, 150, 200, 250, 300, 350, 400], "Mo in a cycle": [4.9, 4.2, 5.7, 12, 15, 18, 17], "Si in a cycle": [9.7, 8.4, 11, 23, 30, 36, 34], "Mo from the precursor alone": [0.013, 0.0063, 0.0054, 0, 0, 0.011, 0.073], "where_the_layer_swings_from_cycle_to_cycle_so_that_the_last_ones'_mean_is_given": "75 °C"}, "RPBE": {"outcomes": {"50 °C": "no growth of Mo3Si, with solid Si3N4 favoured", "75 °C": "self-limited growth, off the film's composition, with solid C favoured", "100 to 150 °C": "self-limited growth, off the film's composition", "175 to 475 °C": "self-limited growth, off the film's composition; a dose converts or removes nearly all of the main solid within reach, so the amounts may depend on that assumed depth", "500 to 650 °C": "etching; a dose converts or removes nearly all of the main solid within reach, so the amounts may depend on that assumed depth"}, "°C": [100, 150, 200, 250, 300, 350, 400], "Mo in a cycle": [1.7, 4.8, 6.6, 7.6, 7.6, 7.0, 6.4], "Si in a cycle": [3.4, 9.7, 13, 15, 15, 14, 13], "Mo from the precursor alone": [0.028, 0, 0, 0, -0.038, "etches all within reach", "etches all within reach"], "at_50_°C_where_the_cycles_give_no_growth": {"left_on_each_nm2": {"MoBr*": 5.1, "SiBrN(CH3)2*": 2.9, "N(CH3)2*": 0.096, "SiBr*": 0.084}, "most_limiting_step": "MoBr* → Mo* + Br*, in the dose and purge of SiH3N(CH3)2. Its barrier on the bare face is 1.03 eV. Made ten times faster both ways, it raises the growth a few cycles later from 0.03 to 0.18, the most of 11 tried that pile up no residue. Over the last 20 of 200 more cycles the mean growth is 0.17 with that haste, and 0.03 without. It makes a bare adatom, which real growth may not need."}}, "rev-vdW-DF2, if every adsorbate crowds every other": {"50 to 100 °C": "no growth of Mo3Si", "125 °C": "self-limited growth, off the film's composition, with solid Si3N4 favoured", "150 to 225 °C": "self-limited growth, off the film's composition", "250 to 475 °C": "self-limited growth, off the film's composition; a dose converts or removes nearly all of the main solid within reach, so the amounts may depend on that assumed depth", "500 to 625 °C": "unlimited growth, off the film's composition; a dose converts or removes nearly all of the main solid within reach, so the amounts may depend on that assumed depth", "650 °C": "unlimited growth, off the film's composition"}, "rev-vdW-DF2, if a metal atom can join or leave the film with one halogen, as at a kink": {"50 to 100 °C": "self-limited growth, off the film's composition, with solid C favoured", "125 to 475 °C": "self-limited growth, off the film's composition, with solid C favoured; a dose converts or removes nearly all of the main solid within reach, so the amounts may depend on that assumed depth", "500 to 625 °C": "unlimited growth, off the film's composition, with solid C favoured; a dose converts or removes nearly all of the main solid within reach, so the amounts may depend on that assumed depth", "650 °C": "unlimited growth, off the film's composition, with solid C favoured"}}, "one_simulated_cycle": {"about": "Cycle 100 of rev-vdW-DF2's simulation at 225 °C, on each nm². Only the largest amounts are given.", "doses": [{"dose": "MoBr4", "gases_given_off_less_taken_up": {"MoBr4(g)": -6.8, "SiBr2(g)": 6.6, "SiBr4(g)": 1.2}, "left_after_its_purge": {"C2*": 7.2, "SiBr3*": 3.0, "Br*": 0.18}, "change_in_solids": {"Mo5Si3(s)": 1.2, "MoSi2(s)": 0.75}}, {"dose": "SiH3N(CH3)2", "gases_given_off_less_taken_up": {"H2(g)": 50, "SiH3N(CH3)2(g)": -25, "CH3NCH2(g)": 23, "SiBr2(g)": 1.9, "SiBr3N(CH3)2(g)": 1.8, "HCN(g)": 0.37, "C2H2(g)": 0.18}, "left_after_its_purge": {"Si*": 16, "C2*": 7.2}, "change_in_solids": {"MoSi2(s)": 6.1, "Mo5Si3(s)": -1.2}}]}, "simulated_window_up_to_400_°C": {"rev-vdW-DF2": "none", "r²SCAN+rVV10": "none", "optB88-vdW": "none", "RPBE": "none", "agreement": "No functional has one.", "rev-vdW-DF2, if every adsorbate crowds every other": "none", "rev-vdW-DF2, if the steps whose tops weren't found have no barrier": "none", "rev-vdW-DF2, if a metal atom can join or leave the film with one halogen, as at a kink": "none", "self-limited growth, without the window's other conditions": {"rev-vdW-DF2": "50 to 400 °C", "r²SCAN+rVV10": "100 to 400 °C", "optB88-vdW": "50 to 400 °C", "RPBE": "75 to 400 °C"}}}